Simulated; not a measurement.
{"formula": "Rb3KTe2", "space_group": "P-4m2", "property": "spin–orbit splittings at the band edges", "method": {"name": "r²SCAN with spin–orbit coupling", "program": "dft", "known_error": "In our tests on 11 semiconductors with no atom heavier than tellurium, r²SCAN's split-off energies were typically 5% under the measured ones (in Carrier and Wei, arXiv:cond-mat/0403409), while its gaps are usually too narrow, and its spin splittings have had only one test against measurement (Sakano et al., arXiv:1205.3005)."}, "notes": ["The bands, and so the gap, were made self-consistent with spin–orbit coupling, with no atom moved.", "The remaining notes are on the crystal's structure and ground state.", "The gap in r²SCAN+rVV10 is typically 20 to 30% too narrow, by our tests.", "With spin–orbit coupling a gap in r²SCAN+rVV10 is usually too narrow, so it needn't be nearer the real one than the gap without."], "values": {"r²SCAN_gap_without_the_coupling_eV": 2.34, "r²SCAN_gap_with_the_coupling_eV": 2.19, "valence_top_at": "M", "conduction_bottom_at": "Γ", "valence_spin_splitting_meV": 0, "valence_spin_splitting_coefficient_α_eV_Å": "under 0.05", "conduction_spin_splitting_meV": 0, "conduction_spin_splitting_coefficient_α_eV_Å": "under 0.05"}, "structure": {"cell": {"a": 5.936, "c": 8.392}, "sites": [["Rb", "1a", 0, 0, 0], ["Rb", "1b", 0.5, 0.5, 0], ["Rb", "1c", 0.5, 0.5, 0.5], ["K", "1d", 0, 0, 0.5], ["Te", "2g", 0, 0.5, 0.2558]], "relaxed_in": "r²SCAN+rVV10", "starting_structure": "a calculated one from the Open Quantum Materials Database"}, "ground_state": {"method": "r²SCAN+rVV10", "program": "dft", "energy_above_hull_meV_per_atom": 23, "magnetic_order": "none"}, "notes_on_the_results": {"notes": ["Without the coupling, the valence edge at M has three levels within 58 meV. With it, the second pair of levels there lies 47 meV lower than the first, and the third 304 meV lower. The closest fit to one threefold level has a split-off energy of 277 meV. That doesn't count as a value, since without the coupling another level lies only 55 meV beyond them, and may be among those pairs.", "Without the coupling, the conduction edge isn't a threefold level that lies clear of the other bands, so it gets no split-off energy.", "Spins at the valence edge: the band's two branches lie within 1 meV of each other. Near M they have no splitting that is linear in k, or one with a coefficient under 0.05 eV Å. The fit gives about 0.048, which is too small to be resolved here.", "Spins at the conduction edge: the band's two branches lie within 1 meV of each other. Near Γ they have no splitting that is linear in k, or one with a coefficient under 0.05 eV Å."]}, "run_times": {"this_property": ["r²SCAN single point, 2 runs (6 atoms): 12 s (36 k-points) and 23 s (150 k-points) on 4 vCPUs (Intel Xeon).", "r²SCAN single point with band energies, 2 runs (6 atoms, 36 k-points): 20 s (bands at 22 k-points) and 36 s (bands at 65 k-points) on 4 vCPUs (Intel Xeon).", "r²SCAN+SOC single point with band energies (6 atoms, 36 k-points, with a search for the band edges over many further k-points): 18 s on 16 vCPUs (Intel Xeon).", "Together these used 11 vCPU-minutes."]}}